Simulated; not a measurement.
{"formula": "HoAuGe", "space_group": "P6_3mc", "property": "electric field gradients and quadrupole couplings", "method": {"name": "r²SCAN", "program": "our DFT code", "known_error": "These runs use's own PAW data, which differ from the ground state's."}, "notes": ["The gradients are for atoms at rest. Vzz is the tensor's principal value of largest size. A coupling is the size of eQVzz/h, for the isotope's tabulated quadrupole moment Q (Stone, IAEA, INDC(NDS)-0833, 2021).", "Spin–orbit coupling is left out, which can move the gradients at and beside Au. In our tests it moved some heavy elements' by next to nothing, and Bi's in Bi₂Se₃ by over half.", "In our tests on five metals of lanthanides with 4f in the core, each relaxed in both codes, our DFT code's and VASP's gradients at atoms other than the lanthanide and Pt differed by up to a quarter, and small ones and their asymmetries by more.", "Any hyperfine field from the 4f moments of Ho is left out.", "The remaining notes are on the crystal's structure and ground state.", "Ho is calculated as trivalent, with its 4f electrons held in the core, so their moment and levels are left out. Its PAW file is pslibrary's, regenerated with an added f projector that was set by agreement with VASP.", "The ground state's values with spin–orbit coupling are our DFT code's without it, plus the changes that VASP finds in r²SCAN, since our DFT code can't add it with our PAW files that hold 4f electrons in the core."], "caution": "Some of these results are doubtful; see the notes after them.", "structure": {"cell": {"a": 4.416, "c": 7.282}, "sites": [["Ho", "2a", 0, 0, 0], ["Au", "2b", "1/3", "2/3", 0.2083], ["Ge", "2b", "1/3", "2/3", 0.7927]], "relaxed_in": "r²SCAN", "starting_structure": "a measured one from the Crystallography Open Database"}, "values": {"sites": {"Ho": {"Vzz_1e21_V_per_m2": null}, "Au": {"Vzz_1e21_V_per_m2": 15.9, "asymmetry": 0.0, "Vzz_axis": "along c", "isotope": "197Au", "quadrupole_coupling_size_MHz": 210, "highest_NQR_line_MHz": 105}, "Ge": {"Vzz_1e21_V_per_m2": 4.32, "asymmetry": 0.0, "isotope": "73Ge", "quadrupole_coupling_size_MHz": 20.5, "highest_NQR_line_MHz": 3.41}}}, "ground_state": {"method": "r²SCAN", "program": "our DFT code", "energy_above_hull_meV_per_atom": 0, "magnetic_order_without_4f_moments": "none"}, "notes_on_the_results": {"notes": ["In 10²¹ V/m², Vzz comes out as +0.29 (asymmetry 0.00) at Ho. That isn't given as a value, since the 4f electrons are frozen as a round shell, which leaves out their own gradient.", "By Löwdin's projections in our DFT code, Au's d orbitals hold 9.54 electrons, and dxy + dx²−y² − (dxz + dyz)/2 − dz² is −0.07, with z along the axis of Vzz. These counts move charge from anions to cations, so they compare only between sites with like neighbours, and to about 0.03 electron. A positive imbalance makes Vzz more positive, but uneven p orbitals, which aren't counted, often outweigh it.", "The gradient at Au is less sure than the known error says. Those of linear gold(I) were 11 to 38% too small, and those of square-planar gold(III) up to 1.9 mm/s off, most of all where the measured one is near zero.", "At Ge, a coarser mesh of k-points may change the gradient by up to a quarter, or by 0.04 × 10²¹ V/m² where it is small.", "The remaining notes are on the crystal's structure and ground state.", "Learned potentials relaxed some other structures of this formula and put them higher, and DFT didn't calculate them, so one may still be lower."]}, "run_times": {"this_property": ["Our DFT code, r²SCAN single point with electric field gradients (6 atoms, 3,971 k-points): 2.2 min on 4 vCPUs (Intel Xeon).", "Our DFT code, r²SCAN single point with electric field gradients on a coarser k-mesh as a check (6 atoms, 2,025 k-points): 34 s on 4 vCPUs (Intel Xeon).", "Our DFT code, r²SCAN single point (6 atoms, 847 k-points): 15 s on 4 vCPUs (AMD EPYC).", "Together these used 12 vCPU-minutes."]}}